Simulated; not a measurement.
{"formula": "La2Rh3", "space_group": "Fdd2", "property": "plasma frequency and Fermi velocity", "method": {"name": "r²SCAN", "program": "The DFT code and BoltzTraP2 26.3.1", "known_error": "In our tests on 28 metals, its plasma frequencies missed the measured ones by 13% in the median and were mostly too high, most of all in the magnets Fe and FeSn, at 1.7 and 2.6 times the measured."}, "notes": ["BoltzTraP2 interpolated the bands from 433 irreducible k-points. The sums over the Fermi surface are at 300 K, without spin–orbit coupling. The plasma frequency is Drude's, unscreened. All electrons are taken to have one mean free path λ, which isn't calculated. Correlations that make electrons heavier are left out."], "structure": {"cell": {"a": 9.716, "b": 16.321, "c": 5.386}, "sites": [["La", "16b", 0.0819, 0.2025, 0], ["Rh", "8a", 0, 0, 0.2209], ["Rh", "16b", 0.0762, 0.1254, 0.4854]], "relaxed_in": "r²SCAN", "starting_structure": "a calculated one from the Alexandria database"}, "values": {"plasma_frequency_eV": 2.09, "rms_fermi_velocity_1e5_m_per_s": 1.88, "resistivity_times_mean_free_path_1e-16_ohm_m2": 22.6, "lowest_plasma_frequency_eV": 1.62, "highest_plasma_frequency_eV": 2.38, "resistivity_times_mean_free_path_along_best_axis_1e-16_ohm_m2": 16.7, "resistivity_times_mean_free_path_along_worst_axis_1e-16_ohm_m2": 35.9}, "ground_state": {"method": "r²SCAN", "program": "dft", "energy_above_hull_meV_per_atom": 104, "magnetic_order": "none"}, "notes_on_the_results": {"notes": ["The plasma frequency is 2.38 eV along b, 2.20 along a and 1.62 along c, with a root mean square of 2.09. On their own k-mesh, these sums have 1.02 states per eV and atom at the Fermi level.", "The resistivity times λ is 16.7 × 10⁻¹⁶ Ω m² along b, 22.1 along a and 35.9 along c, with a harmonic mean of 22.6.", "The remaining notes are on the crystal's structure and ground state.", "Another structure of this formula, one built by analogy in space group Cmce, lies 25 meV per atom below the crystal."]}, "run_times": {"this_property": ["r²SCAN single point with band energies, 5 runs (10 atoms, 240 k-points): from 13 s (bands at 70 k-points) to 74 s (bands at 433 k-points) on 16 vCPUs (Intel Xeon), summing to 3.8 min.", "BoltzTraP2, band interpolation and Boltzmann transport, 3 runs (10 atoms, 6 bands): from 3 s (70 irreducible k-points) to 3 s (433 irreducible k-points) on 4 vCPUs (AMD EPYC), summing to 9 s.", "Together these used 61 vCPU-minutes."]}}